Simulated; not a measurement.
{"formula": "Ta2Ge", "space_group": "Pnma", "property": "surface energy and work function", "of": {"face": "(0 0 1)", "termination": "Ta, with Ge at 0.23 Å beneath it as cut"}, "method": {"name": "r²SCAN on a slab", "program": "dft", "known_error": "In our r²SCAN tests, work functions were 0.2 eV too low on average and up to 0.7 (37 faces of 16 crystals), and five elements' mean surface energies within 21% of measurement; compounds' are untested."}, "notes": ["The surface stress is rough: in our test on one face of a metal, it went from 0.8 to 1.9 N/m with the mesh and the thickness.", "The cut breaks 25.0 Ta–Ge (2.60 to 2.76 Å) and 25.0 Ta–Ta (3.13 to 3.39 Å) bonds per nm², for the two new faces together.", "The slab is bare and stoichiometric. A learned potential (PET-OMat) chose its cut and starting positions, from which r²SCAN relaxed it. A reconstruction may have been missed, and no other thickness was tried.", "The values leave out spin–orbit coupling."], "values": {"surface_energy_J_per_m2": 2.29, "work_function_eV": 4.41, "tensile_surface_stress_averaged_over_directions_N_per_m": 1.3, "outer_atoms_move_out_from_slab_middle_A": {"Ta": -0.42}}, "structure": {"cell": {"a": 6.804, "b": 3.522, "c": 8.443}, "sites": [["Ta", "4c", 0.0444, 0.25, 0.169], ["Ta", "4c", 0.1393, 0.25, 0.563], ["Ge", "4c", 0.2493, 0.25, 0.8584]], "relaxed_in": "r²SCAN", "starting_structure": "a calculated one from the Open Quantum Materials Database", "slab": {"atoms": 24, "thickness_A": 16.9, "surface_cell": {"a": 3.52, "b": 6.8, "gamma": 90.0}}}, "ground_state": {"method": "r²SCAN", "program": "dft", "energy_above_hull_meV_per_atom": 6, "magnetic_order": "none"}, "run_times": {"this_property": ["The learned potential PET-OMat, first guess at the structure, which DFT may not use (12 atoms): 12 s on 4 vCPUs (AMD EPYC).", "The learned potential PET-OMat, screening and relaxations of candidate slabs, 3 runs (at most 112 atoms): from 42 s (1 face) to 3.4 min (14 faces) on 16 vCPUs (AMD EPYC), summing to 4.8 min.", "r²SCAN relaxation in a fixed cell, 3 runs (cell with vacuum): from 63 s (24 atoms, 55 k-points, 6 steps) to 2.1 min (48 atoms, 30 k-points, 7 steps) on 16 vCPUs, summing to 4.8 min.", "r²SCAN relaxation in a fixed cell (24 atoms, 66 k-points, cell with vacuum, 5 steps): 83 s on 4 vCPUs (AMD EPYC 9R45).", "r²SCAN single point (60 atoms, 42 k-points, cell with vacuum): 5 s on one H100 GPU.", "r²SCAN single point (24 atoms, 128 k-points, cell with vacuum): 90 s on 4 vCPUs (AMD EPYC 9R45).", "r²SCAN single point, 4 runs: from 25 s (12 atoms, 1,120 k-points) to 93 s (48 atoms, 56 k-points, cell with vacuum) on 16 vCPUs (AMD EPYC), summing to 3.3 min.", "r²SCAN single point, 2 runs (12 atoms): 40 s (1,024 k-points) and 77 s (1,134 k-points) on 4 vCPUs (Intel Xeon 6975P-C).", "Together these used 3.8 vCPU-hours and 5 s of an H100.", "These runs were for 4 cuts of its faces together."]}}